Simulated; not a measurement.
{"formula": "FeAl2O4", "space_group": "I4_1/amd", "property": "surface energy and band edges", "of": {"face": "(0 0 1)", "termination": "half a plane of Fe, with 2 O at 0.89 Å beneath it as cut"}, "method": {"name": "r²SCAN+U (U = 2.5 eV on Fe) on a slab", "program": "dft", "known_error": "Magnets with a gap are untested, and on ten faces of other crystals ionisation energies were on average 0.8 eV too low in r²SCAN and 0.4 eV off in HSE06, and up to 1.7 and 1.1 too low. No slab in those tests had a U."}, "notes": ["The slab was started in the crystal's magnetic order, and no other was tried at the face.", "The band edges are the crystal's own, and leave out the face's states in the gap.", "The moments are sizes, for each element's outermost atoms, however deep those lie. Each is within a sphere whose radius is about 0.4 of its atom's shortest bond, so a change in that bond at the face changes the value by that alone.", "The cut leaves half of one plane on each side, and a face that ends in a whole plane can have very different values.", "The cut breaks 12.2 Al–O (1.93 Å) and 6.1 Fe–O (1.99 Å) bonds per nm², for the two new faces together.", "The slab is bare and stoichiometric. A learned potential (PET-OMat) chose its cut and starting positions, from which r²SCAN+U relaxed it, with its middle held. A reconstruction may have been missed.", "The remaining notes are on the crystal's structure and ground state.", "In our tests on oxides, the gap in r²SCAN with a U missed measured ones by 0.5 eV on average, and was about as often too wide as too narrow.", "r²SCAN+U can choose the wrong magnetic order, or give one to a crystal that really has none.", "With a U, an order of the d orbitals can distort a crystal far more than it really does."], "caution": "Some of these results are doubtful; see the notes after them.", "values": {"surface_energy_J_per_m2": 1.53, "ionisation_energy_eV": 4.32, "electron_affinity_eV": 1.52, "gap_at_face_eV": 1.91, "empty_surface_states_below_conduction_bottom_eV": 0.89, "tensile_surface_stress_averaged_over_directions_N_per_m": 2.5, "outer_atoms_move_out_from_slab_middle_A": {"Fe": -0.48}, "moment_within_spheres_of_topmost_atoms_μB": {"Fe": 3.36}, "their_moment_within_spheres_in_the_crystal_μB": {"Fe": 3.31}}, "structure": {"origin_choice": 2, "cell": {"a": 5.716, "c": 8.294}, "sites": [["Fe", "4a", 0, 0.75, 0.125], ["Al", "8d", 0, 0, 0.5], ["O", "16h", 0, 0.0284, 0.2682]], "relaxed_in": "r²SCAN+U (U = 2.5 eV on Fe)", "starting_structure": "a calculated one from the Materials Project", "slab": {"atoms": 140, "thickness_A": 20.7, "surface_cell": {"a": 8.08, "b": 8.08, "gamma": 90.0}}}, "ground_state": {"method": "r²SCAN+U", "program": "dft", "energy_above_hull_meV_per_atom": 0, "magnetic_order": "antiferromagnetic"}, "notes_on_the_results": {"notes": ["Those differ slightly, which adds to the error of any difference between the runs, and can by itself fail a check.", "Relaxing moves Fe atoms by up to 1.1 Å, so the values are of a face that has rearranged, and may no longer end as it was cut.", "A calculation of the band edges in HSE06 failed.", "In the slab's middle, the orbitals that have a U started from the crystal's own filling. Near its faces they went on from a thinner slab's, which had started from that too. The free atoms were slightly shaken. Some or all of the outer Fe ions ended in another filling than the crystal's. The outer ions' other fillings weren't searched, and one may lie lower.", "The remaining notes are on the crystal's structure and ground state.", "The crystal's relaxation began in space group Fd-3m with 14 atoms in the primitive cell, and didn't keep that symmetry.", "The lowest calculated mixture of competing phases rests on the fitted energy of Fe, with which that metal's compounds are usually off by 0.1 eV for each of its atoms, and seldom by over 0.3. Alloys and other metal-rich compounds of Fe are left out in r²SCAN+U, and one of them might lower the mixture."]}, "run_times": {"this_property": ["The learned potential PET-OMat, first guess at the structure, which DFT may not use (14 atoms): 12 s on 4 vCPUs (AMD EPYC).", "The learned potential PET-OMat, screening and relaxations of candidate slabs, 4 runs: from 2.6 min (at most 96 atoms, 1 face) to 8.9 min (at most 96 atoms, 12 faces) on 16 vCPUs, summing to 18 min.", "r²SCAN+U relaxation in a fixed cell, 7 runs (spin-polarised): from 29 s (28 atoms, 54 k-points, 5 steps) to 7.8 min (140 atoms, 4 k-points, cell with vacuum, 8 steps) on 16 vCPUs, summing to 28 min.", "r²SCAN+U single point, 2 runs (28 atoms, 54 k-points, spin-polarised): 18 to 23 s each on 4 vCPUs (AMD EPYC).", "r²SCAN+U single point, 9 runs (spin-polarised): from 42 s (84 atoms, 4 k-points, cell with vacuum) to 5.8 min (140 atoms, 9 k-points, cell with vacuum) on 16 vCPUs (Intel Xeon), summing to 21 min.", "r²SCAN+U single point with band energies, 2 runs (140 atoms, 9 k-points, bands at 20 k-points, spin-polarised, cell with vacuum): 3.7 to 25 min each on 16 vCPUs.", "r²SCAN+U single point with band energies (14 atoms, 75 k-points, bands at 1 k-point, spin-polarised): 8 s on 4 vCPUs (AMD EPYC).", "HSE06 single point with band energies (14 atoms, 75 k-points, bands at 1 k-point, spin-polarised): 45 s on 16 vCPUs (Intel Xeon).", "HSE06 single point, with its SCF unconverged, 4 runs (84 atoms, 4 k-points, spin-polarised, cell with vacuum): 9.4 to 36 min each on 16 vCPUs, summing to 80 min.", "r²SCAN+U relaxation in a fixed cell, with its SCF unconverged (84 atoms, 6 k-points, spin-polarised, cell with vacuum): 16 min on 16 vCPUs (Intel Xeon).", "r²SCAN+U relaxation in a fixed cell, with its SCF unconverged (84 atoms, 6 k-points, spin-polarised, cell with vacuum): 1.9 h on 32 vCPUs (Intel Xeon).", "r²SCAN+U relaxation in a fixed cell (84 atoms, 6 k-points, spin-polarised, cell with vacuum, 10 steps): 94 min on 16 vCPUs (Intel Xeon).", "Together these used 139 vCPU-hours.", "These runs were for 3 cuts of its faces together."]}}